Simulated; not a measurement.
{"formula": "Ta5CrFe4", "space_group": "P4/mmm", "property": "Bader charges", "method": {"name": "r²SCAN, with Bader's analysis of the density", "program": "our DFT code", "known_error": "In our tests on over 100 crystals, our DFT code's and VASP's mean charges of an element differed by 0.01 e in the median, and by about 0.3 e at most, in perchlorates, where our DFT code's match a calculation with all the electrons."}, "notes": ["Sites are numbered by element in the order of the structure's list, and are given only where an element's atoms differ by 0.05 e or more.", "A Bader charge is not an oxidation state: in a salt it's usually smaller, and in an alloy it also counts how the atoms share the space.", "Our own script averages the atoms' charges, and gives any maximum of the density on a bond between two like atoms of a non-metal or metalloid to those atoms.", "Electrons between the atoms, as in an electride, count as an atom's unless the density has a maximum there.", "The values leave out spin–orbit coupling.", "The remaining notes are on the crystal's structure and ground state.", "r²SCAN puts the magnetic metals Cr, Fe and Co too low in energy beside many of their compounds, so one that has been made can seem unstable, most of all where that element is among its competing phases.", "r²SCAN can give a metal moments that are too large, or that the real one lacks, and can choose the wrong order."], "values": {"mean_charges_e": {"Ta": 0.73, "Cr": -0.3, "Fe": -0.84}, "charges_of_unlike_sites_e": {"Ta1": 0.84, "Ta2": 0.84, "Ta3": 0.57}, "mean_basin_volumes_Å3": {"Ta": 14.9, "Cr": 12.9, "Fe": 14.1}}, "structure": {"cell": {"a": 3.063, "c": 15.338}, "sites": [["Ta", "1a", 0, 0, 0], ["Ta", "2g", 0, 0, 0.2001], ["Ta", "2g", 0, 0, 0.4002], ["Cr", "1d", 0.5, 0.5, 0.5], ["Fe", "2h", 0.5, 0.5, 0.1004], ["Fe", "2h", 0.5, 0.5, 0.299]], "relaxed_in": "r²SCAN", "starting_structure": "a calculated one from the Alexandria database"}, "ground_state": {"method": "r²SCAN", "program": "our DFT code", "energy_above_hull_meV_per_atom": 49, "magnetic_order": "ferrimagnetic"}, "run_times": {"this_property": ["Our DFT code, r²SCAN single point with Bader charges (10 atoms, 676 k-points, spin-polarised): 34 s on 16 vCPUs (AMD EPYC)."]}}